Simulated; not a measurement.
{"material": "amorphous SiO₂/largely crystalline HfO₂ with an oxide layer of 75% Y and 25% La", "family": "dipole layers between amorphous silica and largely crystalline hafnia", "design": {"dopant": "Y", "codopant": "La", "share": 25}, "added_cations_1e14_per_cm2": {"La": 1.81, "Y": 5.44}, "method": "Learned potentials made this structure. NEP89 quenched the two films, and PET-MAD relaxed them, and then, with every mass set to 25 u, melted the middle of the stack at 5000 K, held it at 3200 K for 4.5 ps, cooled it to 1400 K in 9 ps and then to 100 K, and relaxed it. r²SCAN at 500 eV (PAW, Γ point, dipole correction) then relaxed it for up to 12 steps, towards 0.12 eV/Å. Atoms tagged 0 stayed where the potentials put them, and those tagged 2 moved as one body. The undoped stacks' and crystalline oxides' values were calculated beforehand in the DFT code, with the same PAW files. A threshold shift is the vacuum step of a blank, which is the same stack with a layer of HfO₂, less this stack's.", "check_against_measurements": "This method missed its check: for six elements, differences between mean shifts were 0.32 V off, where 0.25 was allowed and predicting no change gives 0.44. That supports a large change's direction, and not its size. The other quantities are unchecked. Measured with Y alone, in other stacks: −0.14 V for 0.1 nm of its oxide, and −0.22 V for 0.7 nm (Zheng et al., IEEE Transactions on Electron Devices, 2022).", "limits": "There is no silicon channel, gate metal or fixed charge, and the layer was put at the interface by hand. The potentials have no explicit long-range electrostatics. PET-MAD's energies favour large dipoles more than r²SCAN's do, so it probably exaggerates differences between layers. The slab's free faces can set its gap. The melt's height is fixed by an assumed volume for each oxide, which the added thickness mostly repeats.", "note": "This is one small glass. Its step scatters from glass to glass by 0.6 to 1.2 V, depending on the layer, so only the mean of many is a prediction. A state's shares are as the DFT code divides it among the atoms, and another division would give other shares.", "zero_of_the_shifts": "The blank only adds HfO₂ to HfO₂, which should shift nothing, yet its vacuum step lies 0.26 ± 0.05 V from that of the stack with no layer, for an unknown cause. So the zero of these shifts is unsure by about that much, and those from the blank were mostly more negative than the measured ones.", "threshold_shift_of_all_cells_V": {"mean": -0.357, "standard_error": 0.072, "cells": 128, "mean_from_the_stack_with_no_layer": -0.092}, "r2SCAN": {"vacuum_step_hafnia_less_silica_eV": -1.407, "slab_gap_eV": 4.454, "highest_filled_state_shares": {"Si": 0.0, "O": 0.95, "Hf": 0.03, "La": 0.0, "Y": 0.02}, "lowest_empty_state_shares": {"Si": 0.0, "O": 0.39, "Hf": 0.61, "La": 0.0, "Y": 0.0}, "threshold_shift_V": -0.376, "largest_force_left_eV_per_angstrom": 0.086, "dopants": {"La": {"effective_coordination_number": 5.0, "oxygen_bond_angstrom": 2.376, "share_of_its_oxygens_on_Si": 0.5, "share_of_its_oxygens_on_Hf": 0.5}, "Y": {"effective_coordination_number": 5.29, "oxygen_bond_angstrom": 2.282, "share_of_its_oxygens_on_Si": 0.58, "share_of_its_oxygens_on_Hf": 0.58}}, "Si_O_Si_bridges": 39, "oxygens_on_one_Si": 17, "O_O_bonds": 0}, "structure_from_the_learned_potentials": {"cell_angstrom": [10.5, 10.5, 29.0], "elements": "Si Si Si O O Si O Si O O O O O Si O Si O Si O O O Si O O Si O O O O O Si Si Si O Si Si O Si O O O O Si O Si O O O O O Si Si O O O Si Si O O O Si O O Si O O O O O O O O O O Hf O Hf Hf Hf O O Hf O O O O O O Hf Hf O Hf Hf O O Hf Hf O O Hf Hf Hf O O O Hf O Hf O Hf Hf O O O O O Hf O O Hf O O O O O O O O O O Hf O O O O O Hf O O Hf O O O Hf La O O Y Y O O O Y La O O O Y O Y O Y O O", "tags": "01111111100001010101110111110010001100111110011111000000000100001001011121112222112112211221212212122121211122121112112211112121121122212122222111111111111111111111", "positions_angstrom": [[6.223, 4.49, 6.452], [6.288, 4.509, 9.551], [8.385, 2.413, 10.523], [4.806, 4.452, 10.142], [0.1, 4.385, 14.354], [0.797, 5.835, 10.936], [1.62, 4.763, 11.816], [1.602, 8.029, 14.541], [10.023, 6.403, 11.756], [4.187, 0.811, 5.801], [7.568, 8.087, 5.903], [6.368, 3.982, 7.98], [7.666, 4.291, 5.704], [5.756, 3.288, 13.738], [9.73, 7.758, 7.384], [4.146, 1.196, 12.008], [4.166, 2.169, 7.995], [8.426, 1.892, 13.46], [9.373, 4.705, 7.638], [9.114, 2.173, 11.982], [7.38, 3.11, 13.608], [4.461, 9.526, 14.419], [4.89, 8.663, 6.256], [2.944, 8.929, 14.481], [9.762, 7.775, 12.672], [4.869, 7.345, 10.845], [6.894, 6.026, 9.896], [7.592, 0.539, 13.808], [3.679, 10.112, 8.095], [10.27, 10.38, 7.112], [7.237, 10.207, 9.35], [9.988, 9.17, 8.126], [6.169, 7.696, 6.712], [6.127, 0.39, 8.277], [6.124, 7.494, 9.879], [1.552, 4.949, 14.884], [9.416, 6.224, 5.354], [9.2, 7.764, 5.849], [9.659, 2.939, 9.708], [2.078, 6.441, 14.542], [4.743, 10.392, 15.76], [9.013, 8.879, 11.803], [1.979, 7.826, 9.043], [8.571, 9.499, 8.803], [10.389, 3.931, 8.651], [6.655, 9.059, 10.442], [7.743, 0.964, 10.238], [7.243, 3.517, 10.441], [0.573, 5.11, 9.494], [8.755, 7.624, 13.972], [9.216, 4.729, 6.008], [3.746, 9.859, 6.475], [6.428, 7.874, 8.335], [5.076, 3.48, 5.846], [2.205, 9.547, 5.934], [0.645, 10.102, 5.778], [0.906, 2.618, 6.109], [0.977, 9.071, 8.746], [0.717, 1.18, 5.306], [1.729, 7.137, 10.498], [3.995, 2.358, 6.375], [5.842, 6.102, 6.414], [2.51, 2.918, 5.983], [4.596, 0.791, 8.758], [4.467, 0.86, 10.4], [0.59, 2.769, 7.729], [10.373, 3.712, 5.432], [4.68, 10.397, 12.974], [10.183, 8.895, 5.083], [5.296, 2.474, 15.065], [5.033, 2.509, 12.453], [2.591, 1.517, 12.256], [9.764, 4.706, 22.094], [0.71, 8.385, 15.829], [7.721, 4.237, 17.75], [4.5, 6.026, 20.249], [1.014, 0.572, 22.388], [6.263, 8.48, 23.484], [2.759, 3.233, 23.487], [6.263, 9.954, 22.095], [4.544, 3.241, 20.066], [9.803, 2.3, 19.757], [6.263, 1.981, 21.902], [1.064, 0.919, 20.138], [10.037, 8.908, 18.603], [4.511, 1.937, 23.86], [1.013, 1.942, 23.86], [4.509, 0.709, 20.205], [6.231, 2.044, 19.73], [9.763, 3.235, 23.487], [2.764, 9.956, 22.101], [9.565, 7.298, 19.778], [6.26, 3.232, 23.486], [2.799, 6.03, 18.399], [1.013, 7.19, 23.86], [9.766, 8.484, 23.489], [4.528, 9.821, 18.519], [2.764, 1.984, 21.901], [7.787, 8.513, 19.681], [4.513, 0.57, 22.386], [4.511, 5.818, 22.38], [8.333, 10.088, 18.557], [6.266, 7.23, 21.898], [6.234, 5.647, 18.361], [8.009, 1.937, 23.858], [10.195, 3.052, 16.013], [4.368, 4.84, 16.54], [2.779, 2.073, 19.761], [8.014, 7.187, 23.853], [1.012, 5.823, 22.384], [6.223, 7.227, 19.687], [1.009, 4.384, 23.913], [9.684, 1.075, 18.139], [7.931, 3.274, 19.607], [9.858, 3.707, 17.98], [4.512, 4.378, 23.908], [1.032, 4.952, 18.538], [2.724, 3.471, 18.246], [9.769, 1.986, 21.903], [2.764, 8.482, 23.487], [2.664, 8.897, 18.531], [5.96, 3.096, 17.929], [9.935, 6.291, 18.085], [8.065, 0.826, 20.258], [8.011, 4.379, 23.909], [8.014, 6.086, 20.266], [9.766, 9.956, 22.1], [8.096, 9.569, 16.614], [5.55, 8.296, 14.313], [6.262, 4.704, 22.095], [2.925, 7.402, 19.826], [7.734, 5.84, 16.328], [4.514, 7.185, 23.853], [2.762, 7.233, 21.9], [9.774, 7.236, 21.901], [1.253, 1.866, 16.143], [8.012, 5.818, 22.382], [0.986, 6.402, 20.195], [2.76, 4.706, 22.098], [8.013, 0.568, 22.387], [4.515, 9.627, 23.912], [8.012, 9.628, 23.912], [1.015, 9.632, 23.917], [4.435, 4.664, 18.59], [1.133, 10.32, 17.463], [0.951, 3.518, 19.996], [3.005, 7.293, 8.069], [7.158, 9.128, 12.817], [5.665, 6.494, 16.076], [0.757, 8.212, 13.179], [3.242, 0.957, 18.002], [6.357, 0.464, 18.261], [3.371, 2.771, 16.208], [4.035, 5.476, 11.909], [8.146, 2.799, 16.33], [4.649, 8.563, 20.121], [5.514, 8.095, 17.782], [6.708, 1.025, 16.052], [2.564, 3.811, 14.295], [1.019, 2.837, 12.851], [5.41, 4.86, 13.692], [9.132, 7.6, 16.24], [9.809, 1.91, 14.298], [1.243, 4.67, 16.454]]}, "structure_after_r2SCAN": {"cell_angstrom": [10.5, 10.5, 29.0], "elements": "Si Si Si O O Si O Si O O O O O Si O Si O Si O O O Si O O Si O O O O O Si Si Si O Si Si O Si O O O O Si O Si O O O O O Si Si O O O Si Si O O O Si O O Si O O O O O O O O O O Hf O Hf Hf Hf O O Hf O O O O O O Hf Hf O Hf Hf O O Hf Hf O O Hf Hf Hf O O O Hf O Hf O Hf Hf O O O O O Hf O O Hf O O O O O O O O O O Hf O O O O O Hf O O Hf O O O Hf La O O Y Y O O O Y La O O O Y O Y O Y O O", "tags": "01111111100001010101110111110010001100111110011111000000000100001001011121112222112112211221212212122121211122121112112211112121121122212122222111111111111111111111", "positions_angstrom": [[6.223, 4.49, 6.452], [6.274, 4.511, 9.544], [8.384, 2.414, 10.48], [4.779, 4.441, 10.082], [0.217, 4.465, 14.223], [0.832, 5.88, 10.864], [1.598, 4.771, 11.733], [1.756, 8.243, 14.287], [10.124, 6.586, 11.666], [4.187, 0.811, 5.801], [7.568, 8.087, 5.903], [6.368, 3.982, 7.98], [7.666, 4.291, 5.704], [5.907, 3.437, 13.55], [9.73, 7.758, 7.384], [4.295, 1.283, 11.969], [4.166, 2.169, 7.995], [8.552, 2.013, 13.37], [9.373, 4.705, 7.638], [9.201, 2.199, 11.89], [7.532, 3.253, 13.505], [4.67, 9.645, 14.328], [4.89, 8.663, 6.256], [3.152, 9.055, 14.324], [9.934, 8.024, 12.474], [4.768, 7.397, 10.722], [6.855, 6.033, 9.922], [7.688, 0.686, 13.703], [3.679, 10.112, 8.095], [10.27, 10.38, 7.112], [7.235, 10.204, 9.34], [9.988, 9.17, 8.126], [6.169, 7.696, 6.712], [6.127, 0.39, 8.277], [6.093, 7.5, 9.863], [1.662, 5.122, 14.636], [9.416, 6.224, 5.354], [9.2, 7.764, 5.849], [9.635, 2.916, 9.637], [2.096, 6.628, 14.233], [4.95, 10.468, 15.697], [9.167, 9.1, 11.594], [2.018, 7.839, 8.963], [8.571, 9.499, 8.803], [10.389, 3.931, 8.651], [6.66, 9.049, 10.43], [7.717, 0.956, 10.262], [7.248, 3.525, 10.419], [0.55, 5.139, 9.453], [8.949, 7.897, 13.789], [9.216, 4.729, 6.008], [3.746, 9.859, 6.475], [6.428, 7.874, 8.335], [5.076, 3.48, 5.846], [2.205, 9.547, 5.934], [0.645, 10.102, 5.778], [0.906, 2.618, 6.109], [0.977, 9.071, 8.746], [0.717, 1.18, 5.306], [1.839, 7.113, 10.407], [3.995, 2.358, 6.375], [5.842, 6.102, 6.414], [2.51, 2.918, 5.983], [4.596, 0.791, 8.758], [4.51, 0.873, 10.381], [0.59, 2.769, 7.729], [10.373, 3.712, 5.432], [4.896, 10.528, 12.921], [10.183, 8.895, 5.083], [5.411, 2.642, 14.879], [5.206, 2.601, 12.302], [2.757, 1.57, 12.293], [10.036, 5.036, 21.791], [0.888, 8.63, 15.578], [7.951, 4.539, 17.521], [4.759, 6.353, 19.956], [1.287, 0.901, 22.084], [6.536, 8.809, 23.181], [3.032, 3.563, 23.183], [6.536, 10.283, 21.792], [4.797, 3.55, 19.822], [10.07, 2.634, 19.47], [6.535, 2.311, 21.598], [1.314, 1.236, 19.837], [10.335, 9.277, 18.356], [4.784, 2.266, 23.556], [1.285, 2.271, 23.556], [4.758, 1.017, 19.897], [6.472, 2.348, 19.454], [10.035, 3.565, 23.183], [3.037, 10.286, 21.798], [9.84, 7.633, 19.484], [6.532, 3.561, 23.183], [3.058, 6.34, 18.113], [1.285, 7.519, 23.557], [10.038, 8.814, 23.185], [4.803, 10.11, 18.156], [3.036, 2.313, 21.598], [8.061, 8.822, 19.312], [4.785, 0.899, 22.083], [4.783, 6.148, 22.076], [8.65, 10.434, 18.267], [6.538, 7.559, 21.594], [6.475, 5.929, 18.1], [8.281, 2.266, 23.554], [10.376, 3.162, 15.91], [4.597, 5.119, 16.289], [3.051, 2.344, 19.476], [8.286, 7.516, 23.55], [1.284, 6.152, 22.08], [6.493, 7.547, 19.377], [1.281, 4.713, 23.61], [10.006, 1.472, 17.741], [8.17, 3.574, 19.363], [10.074, 4.068, 17.763], [4.784, 4.707, 23.604], [1.292, 5.274, 18.281], [2.957, 3.781, 18.028], [10.041, 2.315, 21.6], [3.036, 8.812, 23.183], [2.954, 9.186, 18.189], [6.177, 3.395, 17.688], [10.232, 6.645, 17.792], [8.383, 1.14, 19.949], [8.284, 4.709, 23.606], [8.298, 6.409, 19.951], [10.038, 10.286, 21.796], [8.341, 9.899, 16.36], [5.761, 8.43, 14.176], [6.534, 5.033, 21.791], [3.202, 7.722, 19.52], [7.999, 6.103, 16.091], [4.787, 7.514, 23.55], [3.034, 7.563, 21.596], [10.046, 7.565, 21.597], [1.534, 2.075, 15.738], [8.284, 6.148, 22.079], [1.261, 6.727, 19.906], [3.032, 5.035, 21.795], [8.285, 0.898, 22.083], [4.787, 9.956, 23.608], [8.284, 9.958, 23.609], [1.288, 9.961, 23.613], [4.682, 4.955, 18.34], [1.435, 10.572, 17.119], [1.183, 3.858, 19.745], [2.976, 7.316, 7.915], [7.334, 9.297, 12.683], [5.922, 6.722, 15.816], [0.932, 8.52, 12.927], [3.497, 1.274, 17.693], [6.629, 0.756, 18.017], [3.54, 3.106, 15.98], [3.994, 5.519, 11.826], [8.32, 3.054, 16.157], [4.926, 8.885, 19.792], [5.808, 8.353, 17.496], [6.884, 1.3, 15.855], [2.746, 4.072, 14.023], [1.148, 2.832, 12.829], [5.565, 5.001, 13.473], [9.318, 7.907, 16.021], [9.918, 1.993, 14.221], [1.515, 4.85, 16.224]]}, "run_times": ["melt and quench of 2 cells with the learned potential PET-MAD, 64 runs (164 atoms): 2,254 to 5,238 s each on 4 vCPUs (AMD EPYC, Intel Xeon).", "r²SCAN relaxation, 128 runs (164 atoms): 128 to 759 s each on 16 vCPUs (AMD EPYC, Intel Xeon).", "HSE06 single point, 4 runs (164 atoms): 476 to 512 s each on 16 vCPUs (AMD EPYC)."]}